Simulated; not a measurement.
{"formula": "Pb2CrF7", "space_group": "P2_1/c", "property": "a calculation that gave no result", "of": {"calculation": "magnetocrystalline anisotropy", "settings": {"functional": "r2SCAN", "self-consistent": false}}, "method": {"name": "magnetocrystalline anisotropy, for the crystal as relaxed in r²SCAN+U (U = 1 eV on Cr)", "program": "dft"}, "notes": ["The remaining notes are on the crystal's structure and ground state.", "In our tests on five chlorides and bromides, the gap in r²SCAN with a U was up to 1.5 eV too narrow. We have tested no fluoride, whose gap may be several eV too narrow.", "With spin–orbit coupling a gap in r²SCAN+U is usually too narrow, so it needn't be nearer the real one than the gap without.", "r²SCAN+U can choose the wrong magnetic order, or give one to a crystal that really has none."], "caution": "The crystal's structure or ground state is in some doubt; see the notes after the results.", "structure": {"cell": {"a": 5.47, "b": 11.262, "c": 9.47, "beta": 91.2}, "sites": [["Pb", "4e", 0.2181, 0.1896, 0.0558], ["Pb", "4e", 0.241, 0.5606, 0.1376], ["Cr", "4e", 0.3008, 0.6329, 0.7055], ["F", "4e", 0.04, 0.7403, 0.7566], ["F", "4e", 0.0862, 0.0022, 0.1964], ["F", "4e", 0.1178, 0.1125, 0.505], ["F", "4e", 0.2103, 0.674, 0.5161], ["F", "4e", 0.4029, 0.5952, 0.8948], ["F", "4e", 0.4421, 0.0352, 0.8565], ["F", "4e", 0.471, 0.2368, 0.288]], "relaxed_in": "r²SCAN+U (U = 1 eV on Cr)", "starting_structure": "a measured one from the Crystallography Open Database"}, "ground_state": {"method": "r²SCAN+U", "program": "dft", "energy_above_hull_meV_per_atom": 0, "magnetic_order": "ferromagnetic", "kind_of_order_is_decided_in_this_method": false}, "notes_on_the_results": {"notes": ["The anisotropy is not settled, since the spins' response to spin–orbit coupling comes out unstable. An unstable response may be the method's fault, or the calculated collinear order may be no minimum.", "The remaining notes are on the crystal's structure and ground state.", "The magnetic order is undecided, since the lowest states are too close to rank with confidence.", "The gap depends on the order: in r²SCAN+U and on the same k-points, another state, with opposed spins and no net moment, has a gap that is 0.18 eV wider.", "The ground state's band edges weren't searched for again with spin–orbit coupling, so its gap with that may be too wide."]}, "run_times": {"this_calculation": ["r²SCAN single point with force-theorem magnetic anisotropy, stopped by an error, 3 runs (40 atoms, 20 k-points, spin-polarised): 82 s to 3.4 min each on 16 vCPUs (AMD EPYC), summing to 6.5 min."]}}